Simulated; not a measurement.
{"formula": "TiOCl", "space_group": "Pmmn", "property": "the elastic constants, and the bulk, shear and Young's moduli", "method": {"name": "small strains, starting from the crystal as relaxed in PBE", "program": "our DFT code", "run_in": "PBE", "as_run": ["Our DFT code strained the relaxed crystal, in PBE."], "by_quantity": ["elastic constant C₁₁, elastic constant C₁₂, elastic constant C₁₃, elastic constant C₃₃, elastic constant C₄₄, elastic constant C₆₆: PBE; from a calculation that gave no moduli"], "in_general": "The cell is strained slightly along each independent direction, its atoms are relaxed, and the elastic constants are read from the stresses, in the ground state's own method and magnetic order. The moduli are Hill's means for a dense polycrystal at 0 K. They say how a perfect crystal gives at first, and nothing of when it yields or breaks. Our DFT code, VASP or ABINIT gives the forces and stresses, and our own scripts fit the constants to them. Outside our DFT code they also relax the atoms, and they correct VASP's stress for its cutoff."}, "notes": ["Our DFT code strained the relaxed crystal, in PBE."], "caution": "Some of these results are doubtful; see the notes after them.", "values": {"bulk_modulus_in_GPa": null, "shear_modulus_in_GPa": null, "Young's_modulus_in_GPa": null}, "structure": {"origin_choice": 2, "cell": {"a": 3.256, "b": 4.023, "c": 8.614}, "sites": [["Ti", "2a", 0.25, 0.25, 0.0808], ["O", "2b", 0.25, 0.75, 0.0689], ["Cl", "2b", 0.25, 0.75, 0.7106]], "relaxed_in": "PBE", "starting_structure": "a measured one from the Crystallography Open Database"}, "notes_on_the_results": {"notes": ["Elastic constants in GPa (atoms relaxed under strains of about 2%, x along a and y in the plane of a and b): C₁₁ = 121, C₁₂ = −1.7, C₁₃ = 1.3, C₂₂ = 172, C₂₃ = 1.1, C₃₃ = 2.7, C₄₄ = 0.7, C₅₅ = 0.2, C₆₆ = 36.9.", "Hill's mean would give a bulk modulus of 17.8 GPa and a shear modulus of 14.0 GPa. Those may be far off, and don't count as results, since the strain ε₅ costs too little to tell whether the crystal is mechanically stable.", "A strain moves atoms by up to 0.08 Å, so a constant may depend on the strain's size."]}, "run_times": {"this_calculation": ["Our DFT code, PBE relaxation in a fixed cell for the elastic constants, 7 runs (6 atoms, 2,856 k-points): from 15 s (3 steps) to 87 s (5 steps) on 16 vCPUs, summing to 6.8 min.", "Our DFT code, PBE single point for the elastic constants (6 atoms, 2,856 k-points): 31 s on 4 vCPUs (Intel Xeon).", "Together these used 1.9 vCPU-hours."]}}